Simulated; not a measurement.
{"formula": "MgCo6As3P", "space_group": "P-6m2", "property": "altermagnetism and spin splitting", "method": {"name": "r²SCAN", "program": "dft", "known_error": "Its classing of a given order agreed with a second analysis for all 137 antiferromagnets in our tests, so it is as sure as the calculated order and structure."}, "notes": ["The remaining notes are on the crystal's structure and ground state.", "r²SCAN puts the magnetic metals Cr, Fe and Co too low in energy beside many of their compounds, so one that has been made can seem unstable, most of all where that element is among its competing phases.", "r²SCAN can give a metal moments that are too large, or that the real one lacks, and can choose the wrong order."], "caution": "The crystal's structure or ground state is in some doubt; see the notes after the results.", "structure": {"cell": {"a": 6.732, "c": 3.456}, "sites": [["Mg", "1a", 0, 0, 0], ["Co", "3j", 0.5303, 0.4697, 0], ["Co", "3k", 0.2066, 0.7934, 0.5], ["As", "3k", 0.8169, 0.1831, 0.5], ["P", "1c", "1/3", "2/3", 0]], "relaxed_in": "r²SCAN", "starting_structure": "a calculated one from the Open Quantum Materials Database"}, "values": {"is_altermagnet": false, "largest_spin_moment_within_a_sphere_μB": 0.91}, "ground_state": {"method": "r²SCAN", "program": "dft", "energy_above_hull_meV_per_atom": 42, "magnetic_order": "antiferromagnetic"}, "notes_on_the_results": {"notes": ["In the calculated order, spins are parallel out to 2.66 Å, and opposed in 2/3 of the Co1–Co1 pairs at 2.75 Å and in none at 3.46 Å. That leaves out the Co atoms with smaller moments. An element's sites are numbered as they come in the structure. The real crystal's pattern can be another.", "It isn't an altermagnet, since a translation takes one spin's atoms to the other's, which makes the two spins' bands the same at every k-point. None of the orders that were searched is one.", "The remaining notes are on the crystal's structure and ground state.", "In its magnetic order, a distortion shifts atoms by up to 0.01 Å, which is averaged out in the structure that is given."]}}